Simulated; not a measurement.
{"formula": "Ge2Te2S", "space_group": "Cmc2_1", "property": "surface energy and work function", "of": {"face": "(0 0 1)", "terminations": ["TeS, with Ge at 0.10 Å beneath it as cut", "Te, with Ge at 0.12 Å beneath it as cut"]}, "method": {"name": "r²SCAN+rVV10 on a slab", "program": "dft", "known_error": "In our r²SCAN tests, work functions were 0.2 eV too low on average and up to 0.7 (37 faces of 16 crystals), and five elements' mean surface energies within 21% of measurement; compounds' are untested."}, "notes": ["The surface stress is rough: in our test on one face of a metal, it went from 0.8 to 1.9 N/m with the mesh and the thickness.", "The cut breaks 4.5 Ge–Te (2.79 to 3.01 Å), 2.3 Ge–S (2.34 Å) and 2.3 Te–Te (2.97 Å) bonds per nm², for the two new faces together.", "The slab's two sides differ, so its energy and stress are their means, and any pair of numbers is in the order of the terminations.", "The slab is bare and stoichiometric. A learned potential (PET-OMat) chose its cut and starting positions, from which r²SCAN+rVV10 relaxed it, with its middle held. A reconstruction may have been missed, and no other thickness was tried.", "The values leave out spin–orbit coupling."], "structure": {"cell": {"a": 3.871, "b": 22.882, "c": 5.78}, "sites": [["Ge", "4a", 0, 0.1069, 0], ["Ge", "4a", 0, 0.3098, 0.083], ["Te", "4a", 0, 0.2991, 0.6014], ["Te", "4a", 0, 0.485, 0.4793], ["S", "4a", 0, 0.1199, 0.5978]], "relaxed_in": "r²SCAN+rVV10", "starting_structure": "a calculated one from the Alexandria database", "slab": {"atoms": 30, "thickness_A": 17.3, "surface_cell": {"a": 3.87, "b": 11.6, "gamma": 99.6}}}, "values": {"mean_surface_energy_J_per_m2": 0.43, "work_function_eV": [4.85, 4.52], "mean_tensile_surface_stress_averaged_over_directions_N_per_m": -0.1, "outer_atoms_move_out_from_slab_middle_A": [{"S": -0.47, "Te": 0.04}, {"Te": -0.21}]}, "ground_state": {"method": "r²SCAN+rVV10", "program": "dft", "energy_above_hull_meV_per_atom": 102, "magnetic_order": "none"}, "notes_on_the_results": {"notes": ["Relaxing forms new Ge–S bonds of 2.43 Å in place of severed ones.", "Another cut of this face gives 0.41 J/m², as the mean of its two sides."]}, "run_times": {"this_property": ["The learned potential PET-OMat, first guess at the structure, which DFT may not use (10 atoms): 12 s on 4 vCPUs (AMD EPYC).", "The learned potential PET-OMat, screening and relaxations of candidate slabs, 3 runs (at most 112 atoms): from 21 s (1 face) to 4.7 min (15 faces) on 16 vCPUs (AMD EPYC), summing to 6.3 min.", "r²SCAN+rVV10 relaxation in a fixed cell (40 atoms, 21 k-points, cell with vacuum, 8 steps): 7 s on one H100 GPU.", "r²SCAN+rVV10 relaxation in a fixed cell, 3 runs (cell with vacuum): from 14 s (10 atoms, 70 k-points, 7 steps) to 2.1 min (30 atoms, 40 k-points, 8 steps) on 16 vCPUs (AMD EPYC), summing to 4.5 min.", "r²SCAN+rVV10 single point (40 atoms, 40 k-points, cell with vacuum): 3.4 min on 4 vCPUs (Intel Xeon 6975P-C).", "r²SCAN+rVV10 single point, 5 runs: from 10 s (10 atoms, 140 k-points, cell with vacuum) to 75 s (30 atoms, 70 k-points, cell with vacuum) on 16 vCPUs (AMD EPYC), summing to 3.5 min.", "r²SCAN+rVV10 single point (10 atoms, 880 k-points): 3.7 min on 4 vCPUs (Intel Xeon Platinum 8175M).", "Together these used 4.3 vCPU-hours and 7 s of an H100.", "These runs were for 4 cuts of its faces together."]}}